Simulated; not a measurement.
{"formula": "Ti6BTe2", "space_group": "P-62m", "property": "relaxed structure and formation energy", "method": {"name": "r²SCAN", "program": "dft", "known_error": "On compounds other than oxides and halides in our tests, it missed measured formation enthalpies by 0.06 eV per atom and volumes by 1.6% on average. Its competing phases and elements may have used any of our builds. Put on one zero, their energies agreed within 0.13 meV per atom in nine of ten, but about one magnetic run in fifty ended in another state."}, "notes": ["A learned potential took the relaxation's first steps, and DFT finished it. No distortion of lower symmetry was looked for, except any that an order of spins or orbitals brings, so the crystal may be unstable against one.", "The values with spin–orbit coupling rest on a further run, with no atom moved and the spins started along c. All the others leave it out.", "The hull is built from a list of measured and predicted phases of these elements, in the same method. Most of those were relaxed by a learned potential and then loosely by DFT, which in a few left the potential's cell as it was.", "In our tests the cohesive energies of 22 transition metals missed by 0.4 eV per atom on average, and a compound carries its elements' errors in proportion.", "The states at the Fermi level are averaged over about 0.1 eV.", "A label such as Ti1 counts that element's sites, in the structure's order.", "Our list of phases has no other structure of this formula, so none was compared."], "caution": "Some of these results are doubtful; see the notes after them.", "structure": {"cell": {"a": 6.983, "c": 3.542}, "sites": [["Ti", "3f", 0.3763, 0, 0], ["Ti", "3g", 0.776, 0, 0.5], ["B", "1a", 0, 0, 0], ["Te", "2d", "1/3", "2/3", 0.5]], "relaxed_in": "r²SCAN", "before_relaxation": {"source": "a guess, made by putting other elements into another crystal's structure, and relaxing or resizing it with learned potentials", "space_group": "P-62m", "cell": {"a": 7.012, "c": 3.522}, "sites": [["Ti", "3f", 0.3692, 0, 0], ["Ti", "3g", 0.7757, 0, 0.5], ["B", "1a", 0, 0, 0], ["Te", "2d", "1/3", "2/3", 0.5]]}}, "values": {"formation_energy_eV_per_atom": -0.561, "energy_above_hull_meV_per_atom": 32, "cohesive_energy_eV_per_atom": 4.88, "band_gap_eV": 0.0, "states_at_fermi_level_per_eV_per_atom": 1.08, "unenhanced_sommerfeld_coefficient_mJ_per_K2_per_mol_of_atoms": 2.55, "density_g_per_cm3": 6.14, "volume_Å3_per_atom": 16.62, "magnetic_order": "ferromagnetic", "kind_of_order_is_decided_in_this_method": false, "net_moment_μB_per_formula_unit": 1.15, "formation_energy_with_spin_orbit_eV_per_atom": -0.555, "band_gap_with_spin_orbit_eV": 0.0, "states_at_fermi_level_with_spin_orbit_per_eV_per_atom": 1.08, "dimensions_of_bonding": 3, "is_polar": false, "nearest_neighbours_Å": {"Ti–B": 2.36, "Ti–Te": 2.79}, "neighbours": {"Ti1": "1 B at 2.63 Å, 4 Te at 2.82 Å and 6 Ti (4 at 2.89 and 2 at 3.31 Å)", "Ti2": "2 B at 2.36 Å (97° apart), 8 Ti (2 at 2.71, 4 at 2.89 and 2 at 3.31 Å) and 2 Te at 2.79 Å [TiB₂Te₂ tetrahedron, angles 93 to 117°]", "B": "9 Ti (6 at 2.36 and 3 at 2.63 Å) [BTi₉ tricapped trigonal prism]", "Te": "9 Ti (3 at 2.79 and 6 at 2.82 Å)"}, "lowest_mixture_of_other_formulas": [{"formula": "Ti5Te4", "space_group": "I4/m", "share_of_atoms": 0.5, "formation_energy_eV_per_atom": -0.788, "structure_is_from": "the Materials Project"}, {"formula": "Ti", "share_of_atoms": 0.278}, {"formula": "TiB", "space_group": "Pnma", "share_of_atoms": 0.222, "formation_energy_eV_per_atom": -0.893, "structure_is_from": "the Materials Project"}], "energy_above_that_mixture_meV_per_atom": 32}, "notes_on_the_results": {"notes": ["Through its 4 Te, Ti1 shares edges with 8 Ti, and corners with 16 Ti (Ti–Te–Ti 62 to 141°). Through its 2 Te, Ti2 shares edges with 2 Ti, and corners with 12 Ti (Ti–Te–Ti 62 to 141°). That count leaves out B.", "The formation energy is relative to ω-Ti (lower in r²SCAN than its usual form), α-rhombohedral B and trigonal Te.", "The relaxed crystal is itself among the listed phases, one built by analogy with a form of Ti₆BSb₂.", "The magnetic order is undecided, since the lowest states are too close to rank with confidence. DFT often gives a metal weak moments that the real one lacks, so this one's may not be real."]}, "run_times": {"relaxation_and_ground_state": ["The learned potential PET-MAD, first guess at the structure, which DFT may not use (9 atoms): 12 s on 4 vCPUs (AMD EPYC).", "r²SCAN single point, 8 runs: from 8 s (9 atoms, 250 k-points, light settings) to 64 s (18 atoms, 5×5×5 k-mesh, spin-polarised, light settings) on 4 vCPUs (AMD EPYC), summing to 3.7 min.", "r²SCAN single point, 3 runs (18 atoms, 180 k-points, spin-polarised, light settings): 29 to 34 s each on 16 vCPUs, summing to 92 s.", "r²SCAN relaxation, 2 runs (9 atoms): 12 s (686 k-points, 5 steps) and 23 s (297 k-points, spin-polarised, 7 steps) on 16 vCPUs (AMD EPYC).", "r²SCAN single point with band energies (9 atoms, 686 k-points, bands at 158 k-points, spin-polarised): 23 s on 16 vCPUs (AMD EPYC).", "r²SCAN single point with density of states (9 atoms, 200 k-points, 1,600-point k-mesh for the density of states, spin-polarised): 15 s on 16 vCPUs (AMD EPYC).", "r²SCAN+SOC single point with density of states (9 atoms, 200 k-points, 1,600-point k-mesh for the density of states): 45 s on 16 vCPUs (AMD EPYC).", "Together these used 71 vCPU-minutes."]}}